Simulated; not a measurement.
{"formula": "GdCuO2", "space_group": "P6_3/mmc", "property": "a calculation that gave no result", "of": {"calculation": "the electrons' response", "settings": {"functional": "hse06"}}, "method": {"name": "the electrons' response in HSE06, for the crystal as relaxed in r²SCAN", "program": "dft"}, "notes": ["The remaining notes are on the crystal's structure and ground state.", "r²SCAN binds monovalent Cu in oxides too weakly against divalent Cu and the metal, by about 0.1 eV for each Cu atom in our test against measurement. So it makes Cu₂O unstable against CuO and Cu, though the real one is stable.", "The gap in r²SCAN is typically 20 to 30% too narrow, by our tests.", "r²SCAN can choose the wrong magnetic order, or give one to a crystal that really has none."], "structure": {"cell": {"a": 3.612, "c": 11.331}, "sites": [["Gd", "2a", 0, 0, 0], ["Cu", "2c", "1/3", "2/3", 0.25], ["O", "4f", "1/3", "2/3", 0.0909]], "relaxed_in": "r²SCAN", "starting_structure": "a calculated one from the Open Quantum Materials Database"}, "ground_state": {"method": "r²SCAN", "program": "dft", "energy_above_hull_meV_per_atom": 21, "magnetic_order": "antiferromagnetic"}, "notes_on_the_results": {"notes": ["It was stopped before it finished."]}, "run_times": {"this_calculation": ["HSE06 single point (32 atoms, 12 k-points, spin-polarised): 11 min on 16 vCPUs (Intel Xeon).", "HSE06 DFPT permittivity and Born charges with their ground state, unfinished (32 atoms, 12 k-points, spin-polarised): 5.2 h on 16 vCPUs (AMD EPYC).", "Together these used 87 vCPU-hours."]}}